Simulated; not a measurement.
{"formula": "Tl3CdMn2Cl9", "space_group": "P-3m1", "property": "magnetic ground state among collinear orders", "method": {"name": "r²SCAN+U+rVV10 (U = 1.7 eV on Mn)", "program": "dft", "known_error": "On oxides and halides with a U in our tests, it told rightly whether a magnet has a net moment or is an antiferromagnet in 158 of 184, missed measured ordered moments by 0.3 μB on average, and gave an order to 10 of 11 that really have none. Its competing phases and elements may have used any of our builds. Put on one zero, their energies agreed within 0.13 meV per atom in nine of ten, but about one magnetic run in fifty ended in another state."}, "notes": ["The moments are spins alone, and a site's is that within a sphere whose radius is about 0.4 of its atom's shortest bond.", "The values with spin–orbit coupling rest on a further run, with no atom moved and the spins started along c. All the others leave it out.", "In our tests on five chlorides and bromides, the gap in r²SCAN with a U was up to 1.5 eV too narrow."], "caution": "Some of these results are doubtful; see the notes after them.", "structure": {"cell": {"a": 7.129, "c": 8.734}, "sites": [["Tl", "1a", 0, 0, 0], ["Tl", "2d", "1/3", "2/3", 0.3359], ["Cd", "1b", 0, 0, 0.5], ["Mn", "2d", "1/3", "2/3", 0.839], ["Cl", "3e", 0.5, 0, 0], ["Cl", "6i", 0.1698, 0.8302, 0.6714]], "relaxed_in": "r²SCAN+U+rVV10 (U = 1.7 eV on Mn)", "starting_structure": "a calculated one from the Alexandria database"}, "values": {"magnetic_order": "antiferromagnetic", "kind_of_order_is_decided_in_this_method": true, "net_moment_μB_per_formula_unit": 0.0, "site_moments_μB": {"Mn": [4.43, -4.43]}, "with_spin_orbit": {"sizes_of_spin_moments_μB": {"Mn": 4.43}}, "without_it_on_the_same_k_points": {"sizes_of_spin_moments_μB": {"Mn": 4.43}}, "list_of_orders": [{"order": "the ground state's order (spins opposed in all of the Mn–Mn pairs at 5.00 Å and all at 7.20 Å)", "energy_meV_per_magnetic_atom": -28}, {"order": "spins opposed in all of the Mn–Mn pairs at 5.00 Å and none at 7.20 Å", "energy_meV_per_magnetic_atom": -25}, {"order": "spins opposed in 2/3 of the Mn–Mn pairs at 5.00 Å and 2/3 at 7.20 Å", "energy_meV_per_magnetic_atom": -22}, {"order": "spins opposed in 2/3 of the Mn–Mn pairs at 5.00 Å and 1/3 at 7.20 Å", "energy_meV_per_magnetic_atom": -21}, {"order": "parallel spins", "energy_meV_per_magnetic_atom": 0}]}, "ground_state": {"method": "r²SCAN+U+rVV10", "program": "dft", "energy_above_hull_meV_per_atom": 30}, "notes_on_the_results": {"notes": ["By their coarse meshes of k-points, the list's energies can be several meV off.", "Spins are opposed in all of the Mn–Mn pairs at 4.99 Å and in none at 7.13 Å. The spins form alternating (001) layers, 2.8 to 5.9 Å apart. The pairs that Cl bridges at over 140° are Mn–Cl–Mn at 4.99 Å (180°), all opposed.", "This is the lowest state found from eight collinear starts. The list's distances and energies, per Mn, are from rougher runs with fewer k-points, on the structure relaxed from parallel spins. With the two compared states relaxed and with the full k-points, this state lies 29 meV per Mn below parallel spins. The list leaves out further states, from −13.8 up."]}}